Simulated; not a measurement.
{"formula": "B4CO4", "space_group": "I-4", "property": "relaxed structure and formation energy", "method": {"name": "r²SCAN", "program": "dft", "known_error": "On oxides and halides in our tests, it missed measured formation enthalpies by 0.07 eV per atom and volumes by 1% on average. Its competing phases and elements may have used any of our builds. Put on one zero, their energies agreed within 0.13 meV per atom in nine of ten, but about one magnetic run in fifty ended in another state."}, "notes": ["A learned potential took the relaxation's first steps, and DFT finished it. No distortion of lower symmetry was looked for, except any that an order of spins or orbitals brings, so the crystal may be unstable against one.", "The hull is built from a list of measured and predicted phases of these elements, in the same method. Most of those were relaxed by a learned potential and then loosely by DFT, which in a few left the potential's cell as it was.", "Our list of phases has no other structure of this formula, so none was compared.", "The gap in r²SCAN is typically 20 to 30% too narrow, by our tests."], "values": {"formation_energy_eV_per_atom": -1.836, "energy_above_hull_meV_per_atom": 77, "cohesive_energy_eV_per_atom": 6.7, "band_gap_eV": 6.12, "gap_is_direct": false, "least_direct_gap_eV": 6.41, "density_g_per_cm3": 3.3, "volume_Å3_per_atom": 6.66, "magnetic_order": "none", "dimensions_of_bonding": 3, "is_polar": false, "nearest_neighbours_Å": {"B–O": 1.49, "B–C": 1.56}, "neighbours": {"B": "3 O (1 at 1.49, 1 at 1.53 and 1 at 1.56 Å) and 1 C at 1.56 Å", "C": "4 B at 1.56 Å", "O": "3 B (1 at 1.49, 1 at 1.53 and 1 at 1.56 Å)"}, "lowest_mixture_of_other_formulas": [{"formula": "B2O3", "space_group": "P3_121", "share_of_atoms": 0.694, "formation_energy_eV_per_atom": -2.544, "structure_is_from": "the Materials Project"}, {"formula": "B6O", "space_group": "R-3m", "share_of_atoms": 0.194, "formation_energy_eV_per_atom": -0.753, "structure_is_from": "the Materials Project"}, {"formula": "C", "share_of_atoms": 0.111}], "energy_above_that_mixture_meV_per_atom": 77}, "structure": {"cell": {"a": 5.7, "c": 3.69}, "sites": [["B", "8g", 0.1027, 0.1958, 0.2498], ["C", "2a", 0, 0, 0], ["O", "8g", 0.1113, 0.7163, 0.4609]], "relaxed_in": "r²SCAN", "before_relaxation": {"source": "a calculated one from the Open Quantum Materials Database", "space_group": "I-4", "cell": {"a": 5.7, "c": 3.688}, "sites": [["B", "8g", 0.1033, 0.1954, 0.2503], ["C", "2a", 0, 0, 0], ["O", "8g", 0.1108, 0.7157, 0.4622]]}}, "notes_on_the_results": {"notes": ["Through its 1 C and 3 O, B shares corners with 9 B (B–C/O–B 108 to 118°).", "The formation energy is relative to α-rhombohedral B, graphite and O₂ molecules.", "No moments survive from a start with parallel spins.", "The band gap is indirect, from Γ to the zone-boundary point k = (0.5, 0.5, 0). The least direct gap lies at the zone-boundary point k = (0.5, 0.5, 0). Here k is in the reciprocal axes of the conventional cell."]}, "run_times": {"relaxation_and_ground_state": ["The learned potential PET-MAD, first guess at the structure, which DFT may not use (9 atoms): 10 s on 4 vCPUs (AMD EPYC).", "r²SCAN single point, 2 runs (9 atoms): 3 s (160 k-points, spin-polarised) and 8 s (640 k-points) on 4 vCPUs.", "r²SCAN relaxation (9 atoms, 160 k-points, 5 steps): 5 s on 4 vCPUs (AMD EPYC).", "r²SCAN single point with band energies, 2 runs (9 atoms, 160 k-points): 4 s (bands at 9 k-points) and 8 s (bands at 125 k-points) on 4 vCPUs (Intel Xeon).", "Together these used 2.5 vCPU-minutes."]}}